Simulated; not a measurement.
{"formula": "(NH4)2VO(P2O7)", "space_group": "P4bm", "property": "magnetic ground state among collinear orders", "method": {"name": "r²SCAN+U+rVV10 (U = 1 eV on V)", "program": "dft", "known_error": "On oxides and halides with a U in our tests, it told rightly whether a magnet has a net moment or is an antiferromagnet in 158 of 184, missed measured ordered moments by 0.3 μB on average, and gave an order to 10 of 11 that really have none. Its competing phases and elements may have used one too. Put on one zero, their energies agreed within 0.13 meV per atom in nine of ten, but about one magnetic run in fifty ended in another state."}, "notes": ["The moments are spins alone, and a site's is that within a sphere whose radius is about 0.4 of its atom's shortest bond.", "A label such as O1 counts that element's sites, in the structure's order.", "A U can give moments to a compound with one d electron that really has none, as it does the metal SrVO₃, and VO₂, whose ions really pair."], "caution": "Some of these results are doubtful; see the notes after them.", "structure": {"cell": {"a": 8.354, "c": 5.569}, "sites": [["N", "4c", 0.1687, 0.6687, 0], ["H", "4c", 0.1841, 0.6841, 0.1796], ["H", "4c", 0.2457, 0.7457, -0.0909], ["H", "8d", 0.0524, 0.6911, 0.9506], ["V", "2a", 0, 0, 0.4861], ["P", "4c", 0.3714, 0.8714, 0.4971], ["O", "2a", 0, 0, 0.7709], ["O", "2b", 0.5, 0, 0.3991], ["O", "4c", 0.3715, 0.8715, 0.7668], ["O", "8d", 0.076, 0.214, 0.3834]], "relaxed_in": "r²SCAN+U+rVV10 (U = 1 eV on V)", "starting_structure": "a calculated one from the Materials Project"}, "values": {"magnetic_order": "antiferromagnetic", "kind_of_order_is_decided_in_this_method": true, "net_moment_μB_per_formula_unit": 0.0, "site_moments_μB": {"V": [0.71, -0.71], "O1": [0.12, -0.12]}, "list_of_orders": [{"order": "the ground state's order (spins opposed in none of the V–V pairs at 5.57 Å and all at 5.91 Å)", "energy_meV_per_magnetic_atom": -0.7}, {"order": "spins opposed in all of the V–V pairs at 5.57 Å and all at 5.91 Å", "energy_meV_per_magnetic_atom": -0.7}, {"order": "spins opposed in none of the V–V pairs at 5.57 Å and half at 5.91 Å", "energy_meV_per_magnetic_atom": -0.4}, {"order": "spins opposed in all of the V–V pairs at 5.57 Å and half at 5.91 Å", "energy_meV_per_magnetic_atom": -0.4}, {"order": "parallel spins", "energy_meV_per_magnetic_atom": 0}]}, "ground_state": {"method": "r²SCAN+U+rVV10", "program": "dft", "energy_above_hull_meV_per_atom": 14}, "notes_on_the_results": {"notes": ["By their coarse meshes of k-points, the list's energies can be several meV off.", "The lowest orders that were compared lie within 1 meV per magnetic atom of each other, so in this method the crystal would order only below about 10 K, if at all, unless other pairs of spins couple more strongly.", "Spins are parallel out to 5.57 Å, and opposed in all of the V–V pairs at 5.91 Å and in all at 8.12 Å. The spins form alternating (100) layers, 4.2 Å apart.", "This is the lowest state found from seven collinear starts. The list's distances and energies, per V, are from rougher runs with fewer k-points, on the structure relaxed from parallel spins. With the full k-points, and relaxed only where that promised a gain, this state lies 0.7 meV per V below parallel spins. Relaxing this order promised next to no gain, so its structure is the one to which the parallel start relaxed. The list leaves out further states, from 0.0 up.", "The electrons with a U may settle in several states, and this is the lowest that a search found in this cell."]}}